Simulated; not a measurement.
{"formula": "Ti5VIr6", "space_group": "Immm", "property": "Bader charges", "method": {"name": "r²SCAN, with Bader's analysis of the density", "program": "our DFT code", "known_error": "In our tests on over 100 crystals, our DFT code's and VASP's mean charges of an element differed by 0.01 e in the median, and by about 0.3 e at most, in perchlorates, where our DFT code's match a calculation with all the electrons."}, "notes": ["Sites are numbered by element in the order of the structure's list, and are given only where an element's atoms differ by 0.05 e or more.", "A Bader charge is not an oxidation state: in a salt it's usually smaller, and in an alloy it also counts how the atoms share the space.", "Our own script averages the atoms' charges, and gives any maximum of the density on a bond between two like atoms of a non-metal or metalloid to those atoms.", "Electrons between the atoms, as in an electride, count as an atom's unless the density has a maximum there.", "The values leave out spin–orbit coupling.", "The remaining notes are on the crystal's structure and ground state.", "r²SCAN can give a metal moments that are too large, or that the real one lacks, and can choose the wrong order."], "values": {"mean_charges_e": {"Ti": 1.56, "V": 1.06, "Ir": -1.47}, "charges_of_unlike_sites_e": {"Ti1": 1.58, "Ti2": 1.52, "Ti3": 1.58}, "mean_basin_volumes_Å3": {"Ti": 8.7, "V": 10.3, "Ir": 20.5}}, "structure": {"cell": {"a": 4.162, "b": 6.963, "c": 12.205}, "sites": [["Ti", "2a", 0, 0, 0], ["Ti", "4i", 0, 0, 0.3567], ["Ti", "4j", 0.5, 0, 0.1832], ["V", "2d", 0.5, 0, 0.5], ["Ir", "4h", 0, 0.2806, 0.5], ["Ir", "8l", 0, 0.2328, 0.1669]], "relaxed_in": "r²SCAN", "starting_structure": "a calculated one from the Alexandria database"}, "ground_state": {"method": "r²SCAN", "program": "our DFT code", "energy_above_hull_meV_per_atom": 0, "magnetic_order": "antiferromagnetic"}, "run_times": {"this_property": ["Our DFT code, r²SCAN single point with Bader charges (24 atoms, 240 k-points, spin-polarised): 85 s on 16 vCPUs (AMD EPYC)."]}}